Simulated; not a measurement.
{"material": "amorphous Si₇₂C₂₈ at 2.301 g/cm³", "family": "covalent amorphous films", "design": {"base": "Si", "second": "C", "second_percent": 28, "third": null, "third_percent": 0, "fourth": null, "fourth_percent": 0, "packing": 94}, "nominal_atomic_percent": {"C": 28.0, "Si": 72.0}, "method": "One cell of this glass, which learned potentials quenched from the melt and DFT then relaxed. One cell's values scatter about the glass's. Springs hindered gas molecules from forming while it was hot, and where there is Si they also hinder any O from bonding to C or H. The density is an input. So fast a quench leaves far more dangling bonds than a real film has, and the composition may really crystallise or unmix. VASP then calculated the cells in r²SCAN+rVV10 at one k-point, without spin. A cell counts as relaxed if no force is over 0.15 eV/Å. A learned potential proposes how the ions follow a strain or a field, and directions in which it slides are pinned. That can leave one cell's modulus a fifth too high. The moduli are Voigt's averages, an upper bound. Neighbours are counted within 0.4 Å of the sum of their covalent radii but not across four-membered rings, and their means are over the atoms other than hydrogen. The mean bond length averages each kind of bond's median, and leaves out bonds to hydrogen. The formation energy is from the elements' crystals and molecules, whose runs had their own cutoff and k-meshes, with no correction. The electrons' responses are plain r²SCAN's. The spectrum is of independent electrons on a finer mesh, with the empty bands raised by HSE06's shift. The index is at 633 nm, from ε∞ in a finite field, with that spectrum's dispersion. A defect's absorption can pull a cell's index below √ε∞.", "check_against_measurements": {"summary": "Against measurements on deposited films, at their measured densities, this method's mean error, and its root-mean-square error in a change, were: Young's modulus 15% high and 31% (9 cases, and 4 with no value); index 31% high and 76% (10 cases, and 7 with no value); dielectric constant κ 4% low and 23% (13 cases, and 1 with no value). Over amorphous materials of all sorts, they were 1% high and 2% for 50 bond lengths, and 1% high and 13% for 53 coordination numbers. The index did no better than predicting no change. No formation energy or thermal conductivity was compared.", "properties": {"Young's modulus": {"bar": "missed, with an error in a change of 31%, against a bar of 22% and 143% for predicting no change", "least_change_taken_as_resolved": "37%"}, "dielectric constant κ": {"bar": "missed, with an error in a change of 23%, against a bar of 15% and 40% for predicting no change", "least_change_taken_as_resolved": "27%"}, "mean bond length": {"bar": "missed, with an error in a change of 2.7% among films, against a bar of 2% and 22% for predicting no change", "least_change_taken_as_resolved": "4%"}, "mean coordination number": {"bar": "missed, with an error in a change of 13% (15% among films), against a bar of 10% and 69% for predicting no change", "least_change_taken_as_resolved": "17%"}}, "failed": {"refractive index": "an error in a change of 76%, against a bar of 3.5% and 18% for predicting no change"}}, "atoms_in_the_cell": {"C": 28, "Si": 72}, "density_g_per_cm3": 2.301, "youngs_modulus_gpa": 137.479, "mean_coordination": 3.9, "mean_bond_length_angstrom": 2.141, "formation_energy_ev_per_atom": 0.281, "pressure_gpa": -5.711, "bulk_modulus_gpa": 69.559, "shear_modulus_gpa": 58.722, "failures": [], "structure_from_the_learned_potential": {"cubic_cell_side_angstrom": 11.939, "positions_angstrom": {"C": [[8.939, 11.936, 0.988], [8.045, 2.71, 1.77], [10.576, 11.427, 6.152], [9.189, 5.281, 3.099], [9.33, 0.894, 3.851], [6.206, 6.93, 7.486], [11.64, 11.21, 2.166], [8.208, 7.688, 1.509], [0.154, 7.123, 8.931], [6.018, 0.32, 11.932], [7.312, 3.116, 4.554], [7.609, 4.607, 9.017], [9.175, 7.089, 8.452], [8.555, 2.197, 10.816], [9.717, 8.464, 6.043], [10.69, 3.106, 1.029], [10.111, 7.298, 11.296], [6.293, 5.122, 2.329], [4.461, 2.86, 3.55], [10.456, 4.581, 10.001], [9.01, 9.765, 3.118], [8.315, 4.935, 0.118], [6.449, 0.356, 3.092], [8.451, 5.366, 6.062], [6.866, 7.097, 10.595], [5.165, 5.586, 4.921], [7.284, 7.608, 4.404], [7.65, 10.626, 5.537]], "Si": [[2.711, 6.419, 2.197], [3.842, 7.108, 9.867], [0.898, 5.171, 3.357], [7.112, 0.189, 8.689], [10.782, 6.285, 2.815], [5.78, 4.274, 9.301], [11.936, 5.898, 7.378], [1.332, 7.795, 0.62], [6.068, 10.972, 4.523], [7.323, 10.244, 7.341], [4.733, 1.11, 2.875], [1.58, 5.909, 5.616], [11.768, 0.905, 6.186], [8.883, 4.202, 4.624], [0.97, 0.587, 2.375], [7.456, 2.153, 6.232], [9.21, 1.824, 0.616], [1.051, 2.19, 10.59], [11.72, 9.035, 8.738], [4.671, 5.894, 7.997], [3.38, 2.565, 10.848], [5.756, 8.635, 10.191], [9.9, 8.399, 2.196], [9.846, 11.431, 2.626], [8.938, 0.096, 5.518], [5.824, 4.135, 3.872], [7.087, 11.598, 1.398], [1.941, 0.364, 0.072], [7.421, 9.331, 2.02], [3.608, 2.647, 5.242], [1.939, 10.013, 9.199], [6.585, 10.921, 10.662], [9.232, 8.884, 7.876], [10.483, 6.484, 9.695], [8.494, 9.071, 4.78], [7.679, 6.445, 2.842], [11.507, 1.672, 8.586], [9.265, 0.883, 9.621], [3.66, 3.187, 1.773], [8.321, 6.826, 11.818], [5.088, 2.057, 9.24], [11.865, 2.839, 2.563], [6.895, 3.909, 0.903], [10.793, 3.902, 8.27], [5.393, 5.853, 11.042], [11.093, 9.714, 6.42], [4.046, 11.514, 5.866], [7.743, 1.771, 3.322], [2.56, 8.046, 5.511], [8.718, 4.061, 10.448], [11.403, 6.357, 0.495], [11.738, 9.624, 1.201], [5.186, 1.488, 6.874], [3.417, 9.522, 7.187], [1.647, 7.771, 10.098], [4.26, 0.948, 0.518], [8.999, 11.002, 11.232], [2.063, 0.79, 4.886], [4.162, 7.105, 4.039], [9.753, 6.657, 6.662], [5.871, 8.689, 3.662], [10.575, 9.17, 11.057], [10.516, 2.293, 4.486], [6.645, 1.985, 11.141], [3.732, 4.969, 6.028], [4.704, 5.295, 1.312], [11.554, 4.038, 11.502], [9.247, 4.181, 1.603], [7.468, 6.488, 8.872], [5.631, 8.711, 7.83], [8.467, 4.01, 7.441], [6.762, 6.382, 5.758]]}}, "structure_relaxed_by_dft": {"cubic_cell_side_angstrom": 11.939, "positions_angstrom": {"C": [[8.946, 11.932, 0.992], [7.991, 2.713, 1.784], [10.646, 11.403, 6.104], [9.183, 5.283, 3.1], [9.313, 0.905, 3.855], [6.201, 6.922, 7.479], [11.653, 11.217, 2.173], [8.22, 7.698, 1.506], [0.14, 7.087, 8.908], [6.027, 0.244, 0.008], [7.235, 3.133, 4.561], [7.582, 4.603, 9.032], [9.193, 7.044, 8.431], [8.52, 2.182, 10.825], [9.793, 8.412, 5.982], [10.639, 3.113, 1.054], [10.114, 7.283, 11.299], [6.309, 5.187, 2.347], [4.361, 2.944, 3.335], [10.429, 4.559, 10.025], [9.028, 9.767, 3.099], [8.262, 4.933, 0.127], [6.422, 0.364, 3.121], [8.433, 5.355, 6.061], [6.884, 7.15, 10.577], [5.105, 5.622, 4.909], [7.287, 7.615, 4.409], [7.709, 10.6, 5.525]], "Si": [[2.686, 6.445, 2.183], [3.825, 7.157, 9.871], [0.899, 5.165, 3.375], [7.182, 0.04, 8.629], [10.787, 6.293, 2.827], [5.749, 4.364, 9.388], [11.929, 5.847, 7.373], [1.335, 7.803, 0.579], [6.095, 10.973, 4.569], [7.448, 10.143, 7.32], [4.745, 1.154, 2.758], [1.598, 5.907, 5.639], [11.775, 0.923, 6.188], [8.841, 4.207, 4.621], [0.945, 0.628, 2.374], [7.444, 2.186, 6.25], [9.175, 1.832, 0.638], [0.95, 2.178, 10.632], [11.646, 9.022, 8.744], [4.669, 5.889, 8.014], [3.243, 2.551, 11.088], [5.743, 8.676, 10.174], [9.923, 8.401, 2.185], [9.852, 11.445, 2.624], [8.974, 0.073, 5.51], [5.774, 4.181, 3.846], [7.1, 11.577, 1.44], [1.867, 0.357, 0.137], [7.423, 9.324, 2.038], [3.315, 2.825, 4.867], [1.923, 9.994, 9.11], [6.639, 10.894, 10.643], [9.324, 8.822, 7.852], [10.471, 6.453, 9.699], [8.536, 9.05, 4.752], [7.692, 6.471, 2.854], [11.491, 1.671, 8.575], [9.242, 0.867, 9.619], [4.323, 3.168, 1.258], [8.317, 6.827, 11.817], [5.008, 2.225, 9.498], [11.813, 2.83, 2.589], [6.833, 3.912, 0.938], [10.77, 3.889, 8.283], [5.415, 5.963, 11.07], [11.142, 9.679, 6.334], [4.157, 11.613, 5.987], [7.712, 1.778, 3.343], [2.407, 8.161, 5.431], [8.685, 4.055, 10.468], [11.416, 6.339, 0.496], [11.759, 9.63, 1.184], [5.528, 1.193, 7.38], [3.428, 9.54, 7.174], [1.62, 7.761, 10.06], [4.237, 0.652, 0.55], [9.029, 10.976, 11.239], [2.092, 0.785, 4.874], [4.106, 7.177, 4.035], [9.764, 6.605, 6.643], [5.86, 8.719, 3.686], [10.602, 9.159, 11.064], [10.484, 2.312, 4.498], [6.623, 1.927, 11.164], [3.73, 4.929, 6.037], [4.737, 5.506, 1.343], [11.511, 4.031, 11.533], [9.19, 4.173, 1.62], [7.481, 6.488, 8.862], [5.669, 8.725, 7.8], [8.454, 4.011, 7.457], [6.754, 6.391, 5.752]]}}, "run_times": ["melt and quenches on learned NEPs in LAMMPS, and an anneal on PET-MAD-S 1.6, 6 runs (100 atoms): 4,361 to 5,516 s each on 4 vCPUs (AMD EPYC).", "r²SCAN+rVV10 relaxation in VASP, 5 runs (100 atoms): 314 to 551 s each on 16 vCPUs (AMD EPYC, Intel Xeon).", "r²SCAN response to a field in VASP, 3 runs (100 atoms): 969 to 1,560 s each on 16 vCPUs (AMD EPYC, Intel Xeon).", "r²SCAN+rVV10 force constants in VASP, 3 runs (100 atoms): 662 to 717 s each on 16 vCPUs (AMD EPYC).", "r²SCAN+rVV10 elastic constants in VASP, 5 runs (100 atoms): 675 to 1,409 s each on 16 vCPUs (AMD EPYC, Intel Xeon).", "HSE06 levels in VASP, 3 runs (100 atoms): 93 to 124 s each on 16 vCPUs (AMD EPYC, Intel Xeon).", "r²SCAN optical spectrum in VASP, 3 runs (100 atoms): 476 to 563 s each on 16 vCPUs (AMD EPYC)."]}